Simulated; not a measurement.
{"fragment": "cyclo[C(C(C)(CH3))CHCHC(C)CHCH]", "formula": "C10H7", "face": "Ru(10-11)", "about": "Part of a network of reactions for the thermal atomic layer deposition of Ru on itself. The slab was cut from the crystal at rev-vdW-DF2's lattice (a = 2.711, c = 4.276 Å), and is 6.5 Å thick, with its lowest 50% of atoms held. In rev-vdW-DF2 its surface energy is 10% above that of the lowest face that was tried, (0001). In rev-vdW-DF2's tests of this slab with Cl, CO and an adatom, a finer k-mesh than the energies' moved an energy of adsorption by up to 0.02 eV (1.0%), a wider cell (where the site was the same) by 0.008 eV (0.4%), and more held layers by 0.09 eV (4.8%), where the percentages are of those energies' mean size.", "method": "Plane-wave PAW DFT. rev-vdW-DF2 made the structures and vibrations, from starts that learned potentials proposed, and r²SCAN+rVV10, optB88-vdW and RPBE are single points on those structures. optB88-vdW is close kin to rev-vdW-DF2, so their agreement shows little, and RPBE has no dispersion, so it binds large fragments too weakly. A star marks what is adsorbed. Each fragment is alone in its cell on a clean face, where a film that grows is crowded and rough. Energies are electronic, with no zero-point energy unless they say so. The slab is Ru96, with its lowest 48 atoms held, in a cell of 1.59 nm² by 22.5 Å, with a dipole correction. Its k-mesh is 2×2 shifted for structures and 2×2 shifted for energies, which are extrapolated from a Gaussian smearing of 0.2 eV. Each energy had a search for lower electronic states. rev-vdW-DF2's also tested for a magnet, and the other methods have spin only where it found one. Free molecules and solids were relaxed in rev-vdW-DF2 too, in cells and meshes of their own, and each method has one cutoff for them and the slab. Atoms count as bonded within 1.22 times the sum of their covalent radii plus 0.1 Å, and hollows of different stacking aren't told apart. Wavenumbers are with the slab held still, so by the reduced mass the stretch of a bond to one of its atoms is too low, by up to about half where that atom is much the lighter.", "search": "The learned potential PET-MAD relaxed 112 starts, which were made by docking it at random sites. It then tried 96 changes to the lowest. Another learned potential relaxed 144 more starts. DFT relaxed 4 of the proposed structures.", "known_errors": ["Against 9 binding energies of H, O and small molecules on Ru, Rh and Ir, derived from measurements, the mean absolute error was 0.33 eV (29% of the mean size) in rev-vdW-DF2, 0.49 (43%) in r²SCAN+rVV10, 0.33 (29%) in optB88-vdW and 0.29 (25%) in RPBE. In rev-vdW-DF2, all of them were too strong. RPBE's error is mostly that of NH₃ and two alkanes, which it binds too weakly or not at all. In rev-vdW-DF2, 7 differences between them of over 0.2 eV (0.61 on average) were 25% off, and 100% had the right sign. So rev-vdW-DF2 missed our pass mark (0.2 eV and 25%, with differences under 50% off and 85% right in sign). Trends between faces are barely tested. No measured case had a halogen, a precursor or a large ligand, or was on Mo or a compound.", "A random 75 early fragments were searched again, about three times as hard and from another seed. In rev-vdW-DF2 that found a state over 0.1 eV lower (3% of a mean formation energy) in 6 of them, by at most 0.8 eV. The larger ones among them had had about 50 to 65 starts on PET-MAD, where later ones have 112."], "first_starts_that_became_something_else_on_PET-MAD": {"cyclo[C(C(C)(CH3))CCHC(C)CHCH]* + H*": 6, "cyclo[C(C(C)(CH3))CHCC(C)CHCH]* + H*": 3, "[C][C]([CH3])[C]1[CH][CH][C]2[C][CH]2[CH]1*": 2, "[C][C]1[CH][CH][C]2[C]([CH3])[C][CH]2[CH]1*": 1, "others": 5}, "formation_energy_eV": {"reaction": "10 CH4(g) → cyclo[C(C(C)(CH3))CHCHC(C)CHCH]* + 16.5 H2(g)", "rev-vdW-DF2": 7.76, "r²SCAN+rVV10": 8.85, "optB88-vdW": 8.11, "RPBE": 11.49, "range": "3.73 eV, 41% of their mean size (1.09 eV without RPBE)", "signs": "agree"}, "in_rev-vdW-DF2": {"bonded": "C to 4 Ru (×2); C to 1 Ru (×6); C to 2 Ru", "bonds_to_the_slab_Å": {"C1–Ru(s)": [2.12, 2.15, 2.24, 2.25], "C2–Ru(s)": [2.15], "C3–Ru(s)": [2.2], "C5–Ru(s)": [2.25], "C7–Ru(s)": [2.16], "C8–Ru(s)": [2.45, 2.51], "C9–Ru(s)": [2.14, 2.15, 2.2, 2.2], "C14–Ru(s)": [2.26], "C16–Ru(s)": [2.27]}, "own_bonds_Å": {"C1–C2": 1.49, "C2–C3": 1.48, "C3–C5": 1.44, "C5–C7": 1.47, "C7–C8": 1.51, "C8–C9": 1.44, "C8–C10": 1.51, "C7–C14": 1.44, "C2–C16": 1.45, "C14–C16": 1.46}, "bader_charge_e": -1.43, "bader_charges_e": {"C1": -0.57, "C2": -0.05, "C3": -0.11, "C5": -0.1, "C7": -0.09, "C8": -0.05, "C9": -0.56, "C10": 0.03, "C14": -0.11, "C16": -0.11}, "work_function_eV": {"clean": 5.2, "with_it": 4.58}, "d_band_centre_of_the_bonded_atoms_when_clean_eV": -1.37, "largest_move_of_a_slab_atom_Å": 0.14, "wavenumbers_cm-1": "108 116 168 196 210 233 305 310 339 379 412 443 455 477 500 519 533 574 589 642 664 749 750 793 816 835 896 937 974 995 1004 1084 1090 1165 1203 1227 1269 1295 1335 1342 1367 1392 1409 1420 2900 2980 3016 3040 3052 3052 3064", "poses_and_their_eV_above_it_on_the_structures_mesh": [["C to 4 Ru (×2); C to 1 Ru (×6); C to 2 Ru", 0.0], ["C to 4 Ru (×2); C to 2 Ru; C to 1 Ru (×6)", 0.02], ["C to 4 Ru (×2); C to 2 Ru; C to 1 Ru (×5)", 0.11], ["C to 3 Ru; C to 1 Ru (×6); C to 4 Ru; C to 2 Ru", 0.15]], "structure_Å": "C1 0.00 0.00 0.97; C2 1.24 -0.21 1.77; C3 1.80 -1.55 2.07; H4 1.12 -2.29 2.50; C5 3.22 -1.75 2.19; H6 3.58 -2.68 2.65; C7 4.16 -0.64 2.06; C8 5.66 -0.77 1.95; C9 6.26 0.11 0.97; C10 6.41 -1.56 3.00; H11 6.27 -1.07 3.98; H12 7.48 -1.60 2.77; H13 6.04 -2.59 3.09; C14 3.60 0.69 2.02; H15 4.21 1.53 2.35; C16 2.16 0.90 1.88; H17 1.77 1.90 2.11; Ru(s) 1.69 0.34 -0.27; Ru(s) -0.10 -1.75 -0.27; Ru(s) -0.36 2.02 0.06; Ru(s) -2.06 -0.08 0.10; Ru(s) 2.53 -2.23 0.11; Ru(s) 4.29 -0.03 -0.01; Ru(s) 6.28 -1.75 -0.22; Ru(s) 8.05 0.30 -0.18; Ru(s) 6.07 2.04 0.05"}, "run_times": ["a search for a fragment's poses with the learned potential PET-MAD (113 atoms): 680 s on 16 vCPUs (AMD EPYC).", "relaxations with a learned potential, and not DFT (113 atoms): 17 s on one shared H100.", "rev-vdW-DF2 relaxation of a slab, 5 runs (96 to 113 atoms): 107 to 366 s each on 16 vCPUs (AMD EPYC, Intel Xeon).", "rev-vdW-DF2 single point on a slab, with a search for lower electronic states, 3 runs (96 to 113 atoms): 80 to 923 s each on 16 vCPUs (AMD EPYC, Intel Xeon).", "r²SCAN+rVV10 single point on a slab, with a search for lower electronic states, 2 runs (96 to 113 atoms): 357 to 954 s each on 16 vCPUs (Intel Xeon).", "optB88-vdW single point on a slab, with a search for lower electronic states, 2 runs (96 to 113 atoms): 49 to 63 s each on 16 vCPUs (AMD EPYC).", "RPBE single point on a slab, with a search for lower electronic states, 2 runs (96 to 113 atoms): 42 to 49 s each on 16 vCPUs (AMD EPYC).", "rev-vdW-DF2 force constants of an adsorbate by finite differences in the DFT code, 3 runs (113 atoms): 774 to 1,592 s each on 16 vCPUs (AMD EPYC)."]}